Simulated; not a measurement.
{"formula": "Ag3AsS4", "space_group": "Pmn2_1", "property": "Seebeck coefficient against doping and temperature", "of": {"carriers": "electrons"}, "method": {"name": "Boltzmann equation at a constant relaxation time, on HSE06's bands with spin–orbit coupling, as our own script fitted them to its levels and r²SCAN's", "program": "The DFT code and BoltzTraP2 26.3.1", "known_error": "In our tests on 16 doped crystals with gaps under 1 eV in r²SCAN, it missed 66 measured coefficients by 20 μV/K in the median, and nine in ten by under 70."}, "notes": ["BoltzTraP2 interpolated the bands from 89 k-points that symmetry leaves distinct, and misses further points near the edges by about 3 meV.", "Each mass is that of one parabolic band with as many electrons and the same conductivity or Seebeck coefficient.", "The values without an axis are for grains of all orientations side by side.", "While one sign of carrier conducts, the coefficient depends on how the relaxation time changes with energy, and not on its length. The second set of values has scattering in proportion to the density of states, which in doped crystals missed measurements by more, nearly always falling short, and sometimes had the wrong sign.", "Doping only moves the Fermi level in the static crystal's bands, which is crude at 10²¹ per cm³. Phonon drag and polarons are left out, and whether the crystal can be so doped or so heated isn't calculated.", "The remaining notes are on the crystal's structure and ground state.", "r²SCAN puts Cu's and Ag's filled d levels too high, so such a compound's gap is typically 0.6 to 1.1 eV too narrow, and can close."], "caution": "Some of these results are doubtful; see the notes after them.", "structure": {"cell": {"a": 7.817, "b": 6.987, "c": 6.615}, "sites": [["Ag", "2a", 0, 0.1495, 0], ["Ag", "4b", 0.2327, 0.3096, 0.46], ["As", "2a", 0, 0.8143, 0.4792], ["S", "2a", 0, 0.1029, 0.6101], ["S", "2a", 0, 0.8132, 0.1485], ["S", "4b", 0.2294, 0.6592, 0.5839]], "relaxed_in": "r²SCAN", "starting_structure": "a measured one from the Crystallography Open Database"}, "values": {"net_doping_per_cm3": [1e+18, 1e+19, 1e+20, 1e+21], "seebeck_coefficient_microvolt_per_K": {"300 K": [-296, -124, -34, null], "600 K": [-389, -201, -69, null], "900 K": [-450, -258, -109, null]}, "seebeck_coefficient_with_scattering_by_density_of_states_microvolt_per_K": {"300 K": [-242, -82, -6, null], "600 K": [-329, -145, -16, null], "900 K": [-382, -191, -35, null]}, "seebeck_coefficient_by_axis_microvolt_per_K": {"a": {"300 K": [-297, -125, -37, null], "600 K": [-392, -204, -77, null], "900 K": [-458, -267, -127, null]}, "b": {"300 K": [-296, -124, -34, null], "600 K": [-389, -201, -68, null], "900 K": [-448, -256, -102, null]}, "c": {"300 K": [-295, -122, -31, null], "600 K": [-386, -198, -61, null], "900 K": [-442, -249, -91, null]}}, "conductivity_over_relaxation_time_1e18_per_ohm_m_s": {"300 K": [0.12, 1.2, 8.4, null], "600 K": [0.11, 1.1, 7.9, null], "900 K": [0.097, 0.93, 7.0, null]}, "conductivity_over_relaxation_time_by_axis_1e18_per_ohm_m_s": {"a": {"300 K": [0.13, 1.2, 9.2, null], "600 K": [0.12, 1.1, 8.9, null], "900 K": [0.1, 1.0, 8.2, null]}, "b": {"300 K": [0.13, 1.2, 8.7, null], "600 K": [0.12, 1.1, 8.2, null], "900 K": [0.1, 0.97, 7.2, null]}, "c": {"300 K": [0.11, 1.1, 7.2, null], "600 K": [0.1, 0.96, 6.7, null], "900 K": [0.085, 0.82, 5.7, null]}}, "undoped_seebeck_coefficient_microvolt_per_K": {"900 K": -618}, "undoped_seebeck_coefficient_with_scattering_by_density_of_states_microvolt_per_K": {"900 K": -857}, "undoped_seebeck_coefficient_by_axis_microvolt_per_K": {"a": {"900 K": -454}, "b": {"900 K": -714}, "c": {"900 K": -744}}, "undoped_conductivity_over_relaxation_time_1e18_per_ohm_m_s": {"900 K": 0.00039}, "undoped_conductivity_over_relaxation_time_by_axis_1e18_per_ohm_m_s": {"a": {"900 K": 0.00047}, "b": {"900 K": 0.00039}, "c": {"900 K": 0.00032}}, "undoped_carriers_of_each_sign_per_cm3": {"900 K": 3400000000000000.0}, "fermi_level_above_the_conduction_band_bottom_eV": {"300 K": [-0.02, 0.07, 0.29, null], "600 K": [-0.1, 0.03, 0.28, null], "900 K": [-0.21, -0.02, 0.24, null]}, "conductivity_mass_in_electron_masses": {"300 K": [0.23, 0.24, 0.34, null], "600 K": [0.25, 0.26, 0.35, null], "900 K": [0.29, 0.3, 0.4, null]}, "seebeck_mass_in_electron_masses": {"300 K": [0.21, 0.22, 0.25, null], "600 K": [0.22, 0.23, 0.26, null], "900 K": [0.24, 0.24, 0.29, null]}, "highest_power_factor_over_relaxation_time_1e10_W_per_m_K2_s": {"300 K": 1.8, "600 K": 4.8, "900 K": 9.1}, "doping_at_that_power_factor_per_cm3": {"300 K": 8e+18, "600 K": 2e+19, "900 K": 5e+20}, "seebeck_coefficient_at_that_power_factor_microvolt_per_K": {"300 K": -138, "600 K": -140, "900 K": -71}, "with_a_coefficient_of_at_least_100_microvolt_per_K": {"highest_power_factor_over_relaxation_time_1e10_W_per_m_K2_s": {"900 K": 8.5}, "doping_at_that_power_factor_per_cm3": {"900 K": 6e+19}, "seebeck_coefficient_at_that_power_factor_microvolt_per_K": {"900 K": -138}}, "gap_of_these_bands_eV": 1.56}, "ground_state": {"method": "r²SCAN", "program": "dft", "energy_above_hull_meV_per_atom": 0, "magnetic_order": "none"}, "notes_on_the_results": {"notes": ["The bands are r²SCAN's, corrected by a fit to HSE06's own levels at 50 k-points. Near the edges the fit misses a point that is left out of it by about 8 meV, on average.", "The bands have a gap of 1.56 eV, against a gap of 0.84 eV in r²SCAN with spin–orbit coupling.", "Within 0.3 eV of their bottom, the conduction bands have minima at Γ (one valley).", "The undoped values hang on the gap, and the coefficient above all on the assumption that electrons and holes have the same relaxation time. At 900 K they hold only for a perfect crystal, since a real one's defects can outnumber so few carriers. At 900 K the coefficient can be tens of μV/K off, since the sums count no state over 18 kT from the Fermi level. At 300 and 600 K the gap is too wide for the sums to give them.", "A null Seebeck coefficient at one doping is where the Fermi level would lie over 0.5 eV beyond the gap, which wasn't calculated.", "The highest power factor is sought among the dopings of 10¹⁷ to 10²¹ per cm³ that give the coefficient the carriers' own sign, and leave the Fermi level within 0.5 eV of the gap. At 900 K it is still rising at one of those limits. At 900 K its coefficient is under 100 μV/K in size, so the carriers' own conduction of heat would leave a poor thermoelectric."]}, "run_times": {"this_property": ["r²SCAN+SOC single point with band energies, 4 runs (16 atoms, 54 k-points): from 41 s (bands at 8 k-points) to 92 s (bands at 71 k-points) on 16 vCPUs (AMD EPYC), summing to 3.8 min.", "Gaussian-process model of a hybrid's correction to the bands, 4 runs: 1 to 2 s each on 4 vCPUs (AMD EPYC), summing to 6 s.", "HSE06+SOC single point with band energies, 7 runs (16 atoms, 3×3×3 k-mesh, bands at 6 k-points, light settings): 3.0 to 3.5 min each on 32 vCPUs (AMD EPYC), summing to 23 min.", "BoltzTraP2, band interpolation and Boltzmann transport (16 atoms, 20 bands, 89 irreducible k-points): 4 s on 4 vCPUs (AMD EPYC).", "BoltzTraP2, band interpolation and search for valleys (16 atoms, 20 bands, 89 irreducible k-points): 2 s on 4 vCPUs (AMD EPYC).", "Together these used 13 vCPU-hours."]}}